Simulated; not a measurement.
{"formula": "Ir2Te3", "space_group": "R-3c", "property": "electric field gradients and quadrupole couplings", "method": {"name": "r²SCAN", "program": "dft", "known_error": "These runs use's own PAW data, which differ from the ground state's."}, "notes": ["The gradients are for atoms at rest. Vzz is the tensor's principal value of largest size. A coupling is the size of eQVzz/h, for the isotope's tabulated quadrupole moment Q (Stone, IAEA, INDC(NDS)-0833, 2021).", "Spin–orbit coupling is left out, which can move the gradients at and beside Ir and Te. In our tests it moved some heavy elements' by next to nothing, and Bi's in Bi₂Se₃ by over half."], "caution": "Some of these results are doubtful; see the notes after them.", "values": {"sites": {"Ir": {"Vzz_1e21_V_per_m2": 4.38, "asymmetry": 0.0, "Vzz_axis": "along c", "isotope": "191Ir", "quadrupole_coupling_size_MHz": 86.4, "highest_NQR_line_MHz": 43.2}, "Te": {"Vzz_1e21_V_per_m2": -14.0, "asymmetry": 0.33}}}, "structure": {"cell": {"a": 6.757, "c": 17.682}, "sites": [["Ir", "12c", 0, 0, 0.1478], ["Te", "18e", 0.2965, 0, 0.25]], "relaxed_in": "r²SCAN", "starting_structure": "a calculated one from the Open Quantum Materials Database"}, "ground_state": {"method": "r²SCAN", "program": "dft", "energy_above_hull_meV_per_atom": 55, "magnetic_order": "none"}, "notes_on_the_results": {"notes": ["By Löwdin's projections in the DFT code, Ir's d orbitals hold 8.14 electrons, and dxy + dx²−y² − (dxz + dyz)/2 − dz² is +0.01, with z along the axis of Vzz. These counts move charge from anions to cations, so they compare only between sites with like neighbours, and to about 0.03 electron. A positive imbalance makes Vzz more positive, but uneven p orbitals, which aren't counted, often outweigh it.", "The gradient at Ir is less sure than the known error says.", "At Te, a coarser mesh of k-points may change the gradient by up to a quarter, or by 0.04 × 10²¹ V/m² where it is small.", "The remaining notes are on the crystal's structure and ground state.", "Another structure of this formula, one built by analogy with a form of Ir₂S₃, in space group Pbcn, lies 7 meV per atom below the crystal.", "The ground state's bands, in r²SCAN, touch or overlap only slightly, and that functional can close a real gap.", "Spin–orbit coupling takes the ground state's density of states at the Fermi level from 0.05 to 0.08 per eV per atom."]}, "run_times": {"this_property": ["r²SCAN single point with electric field gradients (10 atoms, 12×12×12 k-mesh): 2.9 min on 4 vCPUs (Intel Xeon).", "r²SCAN single point with electric field gradients on a coarser k-mesh as a check (10 atoms, 1,024 k-points): 1.7 min on 4 vCPUs (Intel Xeon).", "r²SCAN single point (10 atoms, 432 k-points): 54 s on 4 vCPUs (Intel Xeon).", "Together these used 22 vCPU-minutes."]}}